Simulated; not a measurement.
{"formula": "CaHfSi2O7", "space_group": "C2", "property": "large polarons", "method": {"name": "r²SCAN, by Fröhlich's model and Feynman's solution of it, from the band masses, the Born charges and the vibrations at Γ", "program": "dft", "known_error": "In our tests on six simple semiconductors and halides, the electrons' coupling lay within 20% of the value that follows from measurements in five (listed by Devreese, arXiv:cond-mat/0004497) and was half of it in CuCl (whose measured phonon we took from memory), and holes, edges of d or f bands and compounds of Pb, Bi or Po weren't tested."}, "notes": ["Spin–orbit coupling is left out. Where an edge is made of the levels of Hf, other than s levels, it can change that carrier's mass severalfold, and the other values change with the mass.", "Masses are in electron masses, at the polar phonons' energy from each band edge, and α is the Fröhlich coupling. The model leaves out short-range forces, which can trap a carrier whatever its α.", "Here k is in the reciprocal vectors of the cell that is given.", "The remaining notes are on the crystal's structure and ground state.", "The gap in r²SCAN is typically 20 to 30% too narrow, by our tests."], "caution": "Some of these results are doubtful; see the notes after them.", "values": {"electron_frohlich_coupling": 2.88, "electron_polaron_binding_meV": 194, "electron_polaron_mass_m_e": 1.2, "hole_frohlich_coupling": null, "hole_polaron_binding_meV": null, "hole_polaron_mass_m_e": null, "mean_longitudinal_polar_phonon_meV": 64}, "structure": {"cell": {"a": 6.847, "b": 8.626, "c": 4.679, "beta": 101.55}, "sites": [["Ca", "2a", 0, 0, 0], ["Hf", "2a", 0, 0.6081, 0], ["Si", "4c", 0.2127, 0.2841, 0.4188], ["O", "2b", 0, 0.2288, 0.5], ["O", "4c", 0.1249, 0.7915, 0.2793], ["O", "4c", 0.1874, 0.4464, 0.2377], ["O", "4c", 0.2336, 0.6452, 0.7883]], "relaxed_in": "r²SCAN", "starting_structure": "a calculated one from the Open Quantum Materials Database"}, "ground_state": {"method": "r²SCAN", "program": "dft", "energy_above_hull_meV_per_atom": 1, "magnetic_order": "none"}, "notes_on_the_results": {"notes": ["ε∞ is 3.11 and ε₀ is 11.2, and 1/ε∞ − 1/ε₀, as a mean over directions, is 0.229. The longitudinal polar modes that screen most lie between 27 and 135 meV. One mean stands for them only roughly.", "Electrons, at Γ: the conductivity mass is 0.66, and α uses ⟨√m⟩² = 0.66. Summed over the polar modes, α is 2.88, and with a mean phonon of 65 meV the length √(ħ/2mω) is 9.5 Å. The polaron is bound by 194 meV, and its mass is 1.2.", "Holes, at Γ: the conductivity mass is 3.1, and α uses ⟨√m⟩² = 3.6. Summed over the polar modes, α is 6.50, and with a mean phonon of 66 meV the length √(ħ/2mω) is 4.0 Å. The polaron is bound by 488 meV, and its mass is 130. With the band's anisotropy, the coupling is taken to add to the polaron's mass as α = 8.39 would in a round band. By direction and band, the masses run from about 1.5 to 7.8 or more, so one mass stands for them only roughly. The polaron's binding and mass are unsure, since so strongly coupled a carrier may well trap itself and hop, which a large polaron's model doesn't describe. None of these numbers for the holes counts as a value, since in r²SCAN another valley at the zone-boundary point k = (0, 0, 0.5), or a flat stretch of the band, lies within 0.05 eV of their edge, and the model leaves that out."]}, "run_times": {"this_property": ["r²SCAN DFPT Γ-point phonons, permittivity and Born charges with their ground state (11 atoms, 75 k-points, further k-points of its own for the field's response): 17 s on 16 vCPUs (AMD EPYC).", "r²SCAN single point with band energies, 4 runs (11 atoms, 75 k-points): from 7 s to 15 s (both of those: bands at 23 k-points) on 4 vCPUs, summing to 43 s.", "Together these used 7.4 vCPU-minutes."]}}